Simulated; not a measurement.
{"formula": "RhAsTe", "space_group": "Pca2_1", "property": "Bader charges", "method": {"name": "r²SCAN, with Bader's analysis of the density", "program": "our DFT code", "known_error": "In our tests on over 100 crystals, our DFT code's and VASP's mean charges of an element differed by 0.01 e in the median, and by about 0.3 e at most, in perchlorates, where our DFT code's match a calculation with all the electrons."}, "notes": ["A Bader charge is not an oxidation state: in a salt it's usually smaller, and in an alloy it also counts how the atoms share the space.", "Our own script averages the atoms' charges, and gives any maximum of the density on a bond between two like atoms of a non-metal or metalloid to those atoms.", "The values leave out spin–orbit coupling."], "caution": "The crystal's structure or ground state is in some doubt; see the notes after the results.", "structure": {"cell": {"a": 6.204, "b": 6.217, "c": 6.206}, "sites": [["Rh", "4a", 0.0109, 0.2345, 0], ["As", "4a", 0.1251, 0.1197, 0.3709], ["Te", "4a", 0.1185, 0.6365, 0.1152]], "relaxed_in": "r²SCAN", "starting_structure": "a calculated one from the Alexandria database"}, "values": {"mean_charges_e": {"Rh": -0.13, "As": 0.03, "Te": 0.1}, "mean_basin_volumes_Å3": {"Rh": 17.2, "As": 18.8, "Te": 23.8}}, "ground_state": {"method": "r²SCAN", "program": "our DFT code", "energy_above_hull_meV_per_atom": 8, "magnetic_order": "none"}, "notes_on_the_results": {"notes": ["The remaining notes are on the crystal's structure and ground state.", "The crystal lies 8 meV per atom above another structure of this formula, one built by analogy in space group Pbca.", "Without spin–orbit coupling, a narrow gap in r²SCAN of a compound of Sb, Te, Hg or Tl can be too wide as well as too narrow."]}, "run_times": {"this_property": ["Our DFT code, r²SCAN single point with Bader charges (12 atoms, 150 k-points): 42 s on 4 vCPUs (AMD EPYC)."]}}